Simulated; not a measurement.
{"material": "Re(0001) on CaF₂(111) (fluorite structure)", "family": "metal films on oxides and halides", "design": {"metal": "Re(0001)", "substrate": "CaF2(111)"}, "interface": "Re(0001) on CaF₂(111) (fluorite structure)", "metal_structure": "hcp", "model": "A clean film on a clean face, at 0 K. It is strained to a common cell with at least six of its atoms to a layer, and never to a smaller one or a multiple of that, even where the two lattices match, so it usually meets the face at many different sites. The work of adhesion is the work to part them, or twice the metal's surface energy if that is less. The contact angle follows from it by the Young–Dupré equation.", "method": "r²SCAN+rVV10 with PAW at 450 eV, in the DFT code. The learned potential PET-MAD searched for the face's reconstruction and the film's placing, and DFT relaxed the lowest that it found, with the ceramic's lower half held and the film's outer layers rigid. There is no dipole correction. Each material's crystal and surface energy, and an insulator's band edges, were calculated once beforehand, and aren't among this design's timed runs.", "check_against_measurements": {"summary": "The work of adhesion was compared with published wetting, mostly read at second hand (Harding 1970, Ogino 1973, Li 1992, Gladkikh 2015, and others). Nearly all is of liquid drops, whose works were divided by 0.78, the median ratio of the liquids' measured tensions to the calculated surface energies. On 46 pairs, changes were 0.73 J/m² off, against 0.84 for predicting none, but changes of substrate alone were no better than predicting none, and Fe, Co and Ni on silica came out about 1 J/m² too low. So the least change is supported only for a change of metal. A single contact angle, fitted to all pairs, does better, at 0.60. Pairs that reacted in the laboratory were left out, though some are allowed here, such as Ti on MgO. The angle was not scored, and the height and the barrier are unchecked. Three pairs that were found later, on Y₂O₃ and BaTiO₃, were missed by 0.4 to 0.6 J/m², and leave those figures nearly as they are. Only 16 of the listed crystals were compared, so the rest are unchecked, as are films of Sb, Bi and compounds.", "properties": {"work of adhesion": {"bar": "missed, with an error in a change of 0.73 J/m² where at most 0.45 was allowed, and 73% of signs right where 80% were needed", "least_change_taken_as_resolved": "0.8 J/m²"}}, "failed": {"a work of adhesion's change between two substrates": "an error in a change of 0.68 J/m², against a bar of 0.45 and 0.60 for predicting no change"}}, "work_of_adhesion_J_per_m2": 0.56, "work_to_part_J_per_m2": 0.56, "work_to_part_before_sides_relax_J_per_m2": 0.65, "work_to_part_by_PET_MAD_J_per_m2": 0.55, "given_back_as_sides_relax_J_per_m2": {"film": 0.06, "ceramic": 0.03}, "contact_angle_degrees": 146, "metal_surface_energy_J_per_m2": 3.21, "ceramic_surface_energy_mean_of_both_faces_J_per_m2": 0.6, "first_layer_above_highest_ceramic_atom_angstrom": 2.46, "first_layer_to_nearest_ceramic_atom": {"Re–F": {"least_angstrom": 2.34, "mean_angstrom": 2.86, "film_atoms": 13, "film_atoms_near_the_least": 7, "near_means_within_angstrom": 0.35}, "Re–Ca": {"least_angstrom": 3.4, "mean_angstrom": 3.57, "film_atoms": 13, "film_atoms_near_the_least": 12, "near_means_within_angstrom": 0.35}}, "in_the_top_angstrom_of_a_cell_of_the_bare_face": "1 F and 1 Ca", "area_angstrom2": 88.9, "film_principal_strains": [0.021, 0.021], "angle_as_laid_between_film_shortest_in_plane_bond_and_face_shortest_repeat_degrees": 5.2, "k_mesh": [3, 3, 1], "electron_barrier_with_HSE06_edges_eV": 3.71, "ceramic_HSE06_gap_on_its_mesh_eV": 9.53, "barrier_range_over_the_middle_atoms_eV": 0.14, "barrier_definition": "The bulk's HSE06 conduction edge, lined up on the electrostatic potential at the slab's middle atoms, less the slab's r²SCAN+rVV10 Fermi level. The range is the span of those atoms' line-ups. That span is between single sites of a thin, relaxed slab, and isn't the mean's error. In 173 test designs the innermost atoms alone moved the mean by at most about 0.25 eV.", "bulk_HSE06_and_r2SCAN_edges_seconds_on_16_CPUs": 4, "structure_relaxed_by_PET_MAD": {"cell_angstrom": [[-9.574, 3.317, 0.0], [-7.66, -6.633, 0.0], [0.0, 0.0, 27.87]], "elements": ["F", "F", "F", "F", "F", "F", "F", "Ca", "Ca", "Ca", "Ca", "Ca", "Ca", "Ca", "F", "F", "F", "F", "F", "F", "F", "F", "F", "F", "F", "F", "F", "F", "Ca", "Ca", "Ca", "Ca", "Ca", "Ca", "Ca", "F", "F", "F", "F", "F", "F", "F", "F", "F", "F", "F", "F", "F", "F", "Ca", "Ca", "Ca", "Ca", "Ca", "Ca", "Ca", "F", "F", "F", "F", "F", "F", "F", "Re", "Re", "Re", "Re", "Re", "Re", "Re", "Re", "Re", "Re", "Re", "Re", "Re", "Re", "Re", "Re", "Re", "Re", "Re", "Re", "Re", "Re", "Re", "Re", "Re", "Re", "Re", "Re", "Re", "Re", "Re", "Re", "Re", "Re", "Re", "Re", "Re", "Re", "Re", "Re", "Re", "Re", "Re", "Re", "Re", "Re", "Re", "Re", "Re", "Re", "Re", "Re"], "positions_angstrom": [[-9.57, -1.105, 5.5], [-7.655, 2.212, 5.5], [-5.74, -1.105, 5.5], [-11.485, -4.422, 5.5], [-1.91, -1.105, 5.5], [-7.655, -4.422, 5.5], [-13.4, -1.105, 5.5], [-11.488, -2.213, 6.313], [-9.573, 1.104, 6.313], [-7.658, -2.213, 6.313], [-5.743, 1.104, 6.313], [-3.828, -2.213, 6.313], [-9.573, -5.53, 6.313], [-15.318, -2.213, 6.313], [-13.402, -3.317, 7.116], [-11.487, -0.0, 7.116], [-9.572, -3.317, 7.116], [-7.657, -0.0, 7.116], [-5.742, -3.317, 7.116], [-3.827, -0.0, 7.116], [-17.232, -3.317, 7.116], [-11.489, -2.211, 8.659], [-9.574, 1.105, 8.659], [-7.659, -2.211, 8.659], [-5.744, 1.105, 8.659], [-3.829, -2.211, 8.659], [-9.574, -5.528, 8.659], [-15.319, -2.211, 8.659], [-13.404, -3.317, 9.454], [-11.489, 0.0, 9.454], [-9.574, -3.317, 9.454], [-7.66, 0.0, 9.454], [-5.745, -3.317, 9.454], [-3.83, 0.0, 9.454], [0.0, 0.0, 9.454], [-9.54, -1.091, 10.296], [-7.69, 2.2, 10.335], [-5.743, -1.105, 10.35], [-11.494, -4.459, 10.295], [-1.909, -1.071, 10.335], [-7.632, -4.442, 10.334], [-13.434, -1.082, 10.295], [-13.4, -3.297, 11.807], [-11.476, -0.013, 11.807], [-9.593, -3.324, 11.808], [-7.609, -0.007, 11.985], [-5.766, -3.269, 11.988], [-3.86, -0.04, 11.989], [-9.574, 3.318, 12.007], [-9.603, -1.126, 12.599], [-7.637, 2.226, 12.628], [-5.744, -1.105, 12.711], [-11.492, -4.388, 12.599], [-1.912, -1.134, 12.628], [-7.685, -4.409, 12.627], [-13.373, -1.12, 12.599], [-11.488, -2.214, 13.462], [-9.638, 0.972, 13.523], [-7.918, -2.315, 13.565], [-5.706, 1.372, 13.562], [-3.618, -2.38, 13.563], [-9.661, -5.405, 13.525], [-15.169, -2.197, 13.526], [-15.948, -4.252, 15.894], [-18.689, -3.961, 15.896], [-20.366, -6.23, 15.769], [-22.022, -8.606, 15.783], [-21.496, -3.751, 15.876], [-23.14, -6.04, 15.876], [-24.727, -8.364, 15.895], [-24.301, -3.473, 15.876], [-25.855, -5.776, 15.773], [-27.492, -8.128, 15.786], [-27.086, -3.158, 15.79], [-28.726, -5.524, 15.702], [-22.717, -1.251, 15.769], [-23.392, -9.258, 17.942], [-18.578, -2.361, 17.943], [-20.188, -4.707, 17.921], [-21.773, -6.986, 17.875], [-21.357, -2.096, 17.876], [-22.977, -4.421, 17.947], [-24.619, -6.691, 17.921], [-24.121, -1.863, 17.92], [-25.797, -4.18, 17.878], [-27.415, -6.446, 17.831], [-17.383, -4.957, 17.944], [-19.001, -7.253, 17.833], [-30.17, -6.196, 17.83], [-15.906, -4.252, 20.146], [-18.705, -3.996, 20.146], [-20.325, -6.293, 20.146], [-21.946, -8.589, 20.146], [-21.504, -3.741, 20.146], [-23.124, -6.038, 20.146], [-24.744, -8.334, 20.146], [-24.302, -3.486, 20.146], [-25.923, -5.782, 20.146], [-27.543, -8.079, 20.146], [-27.101, -3.231, 20.146], [-28.721, -5.527, 20.146], [-22.682, -1.19, 20.146], [-23.418, -9.269, 22.37], [-18.558, -2.381, 22.37], [-20.178, -4.677, 22.37], [-21.798, -6.973, 22.37], [-21.356, -2.126, 22.37], [-22.977, -4.422, 22.37], [-24.597, -6.718, 22.37], [-24.155, -1.87, 22.37], [-25.775, -4.167, 22.37], [-27.396, -6.463, 22.37], [-17.379, -4.932, 22.37], [-19.0, -7.228, 22.37], [-30.194, -6.208, 22.37]]}, "structure_relaxed_by_DFT": {"cell_angstrom": [[-9.574, 3.317, 0.0], [-7.66, -6.633, 0.0], [0.0, 0.0, 27.87]], "elements": ["F", "F", "F", "F", "F", "F", "F", "Ca", "Ca", "Ca", "Ca", "Ca", "Ca", "Ca", "F", "F", "F", "F", "F", "F", "F", "F", "F", "F", "F", "F", "F", "F", "Ca", "Ca", "Ca", "Ca", "Ca", "Ca", "Ca", "F", "F", "F", "F", "F", "F", "F", "F", "F", "F", "F", "F", "F", "F", "Ca", "Ca", "Ca", "Ca", "Ca", "Ca", "Ca", "F", "F", "F", "F", "F", "F", "F", "Re", "Re", "Re", "Re", "Re", "Re", "Re", "Re", "Re", "Re", "Re", "Re", "Re", "Re", "Re", "Re", "Re", "Re", "Re", "Re", "Re", "Re", "Re", "Re", "Re", "Re", "Re", "Re", "Re", "Re", "Re", "Re", "Re", "Re", "Re", "Re", "Re", "Re", "Re", "Re", "Re", "Re", "Re", "Re", "Re", "Re", "Re", "Re", "Re", "Re", "Re", "Re"], "positions_angstrom": [[-9.57, -1.105, 5.5], [-7.655, 2.212, 5.5], [-5.74, -1.105, 5.5], [-11.485, -4.422, 5.5], [-1.91, -1.105, 5.5], [-7.655, -4.422, 5.5], [-13.4, -1.105, 5.5], [-11.488, -2.213, 6.313], [-9.573, 1.104, 6.313], [-7.658, -2.213, 6.313], [-5.743, 1.104, 6.313], [-3.828, -2.213, 6.313], [-9.573, -5.53, 6.313], [-15.318, -2.213, 6.313], [-13.402, -3.317, 7.116], [-11.487, -0.0, 7.116], [-9.572, -3.317, 7.116], [-7.657, -0.0, 7.116], [-5.742, -3.317, 7.116], [-3.827, -0.0, 7.116], [-17.232, -3.317, 7.116], [-11.489, -2.211, 8.659], [-9.574, 1.105, 8.659], [-7.659, -2.211, 8.659], [-5.744, 1.105, 8.659], [-3.829, -2.211, 8.659], [-9.574, -5.528, 8.659], [-15.319, -2.211, 8.659], [-13.404, -3.317, 9.454], [-11.489, 0.0, 9.454], [-9.574, -3.317, 9.454], [-7.66, 0.0, 9.454], [-5.745, -3.317, 9.454], [-3.83, 0.0, 9.454], [0.0, 0.0, 9.454], [-9.561, -1.099, 10.231], [-7.669, 2.21, 10.258], [-5.743, -1.104, 10.247], [-11.492, -4.439, 10.234], [-1.908, -1.098, 10.257], [-7.652, -4.431, 10.258], [-13.421, -1.096, 10.235], [-13.387, -3.302, 11.762], [-11.487, -0.024, 11.757], [-9.597, -3.31, 11.755], [-7.627, -0.01, 11.82], [-5.763, -3.276, 11.831], [-3.845, -0.031, 11.82], [-9.575, 3.316, 11.851], [-9.589, -1.121, 12.558], [-7.643, 2.221, 12.586], [-5.741, -1.096, 12.597], [-11.498, -4.406, 12.562], [-1.91, -1.128, 12.585], [-7.679, -4.415, 12.586], [-13.39, -1.107, 12.564], [-11.489, -2.21, 13.383], [-9.594, 1.01, 13.326], [-7.786, -2.252, 13.374], [-5.722, 1.192, 13.348], [-3.744, -2.286, 13.365], [-9.643, -5.462, 13.33], [-15.237, -2.182, 13.325], [-15.937, -4.244, 15.92], [-18.682, -3.966, 15.92], [-20.355, -6.242, 15.794], [-22.003, -8.62, 15.815], [-21.485, -3.736, 15.878], [-23.129, -6.05, 15.878], [-24.729, -8.362, 15.92], [-24.309, -3.467, 15.877], [-25.864, -5.777, 15.792], [-27.484, -8.11, 15.814], [-27.099, -3.16, 15.813], [-28.72, -5.525, 15.726], [-22.707, -1.238, 15.795], [-23.392, -9.264, 17.942], [-18.572, -2.356, 17.942], [-20.188, -4.691, 17.916], [-21.782, -6.983, 17.886], [-21.351, -2.103, 17.887], [-22.976, -4.419, 17.917], [-24.605, -6.696, 17.916], [-24.133, -1.87, 17.917], [-25.794, -4.171, 17.883], [-27.406, -6.443, 17.84], [-17.389, -4.953, 17.941], [-19.007, -7.243, 17.84], [-30.173, -6.203, 17.841], [-15.905, -4.249, 20.16], [-18.704, -3.994, 20.16], [-20.324, -6.29, 20.16], [-21.944, -8.586, 20.16], [-21.502, -3.739, 20.16], [-23.123, -6.035, 20.16], [-24.743, -8.331, 20.16], [-24.301, -3.484, 20.16], [-25.922, -5.78, 20.16], [-27.542, -8.076, 20.16], [-27.1, -3.228, 20.16], [-28.72, -5.524, 20.16], [-22.681, -1.187, 20.16], [-23.417, -9.266, 22.385], [-18.556, -2.378, 22.385], [-20.177, -4.674, 22.385], [-21.797, -6.97, 22.385], [-21.355, -2.123, 22.385], [-22.976, -4.419, 22.385], [-24.596, -6.715, 22.385], [-24.154, -1.868, 22.385], [-25.774, -4.164, 22.385], [-27.394, -6.46, 22.385], [-17.378, -4.929, 22.385], [-18.998, -7.225, 22.385], [-30.193, -6.205, 22.385]]}, "run_times": ["search of a film's placings with PET-MAD (115 atoms): 106 s on 16 vCPUs (AMD EPYC).", "r²SCAN+rVV10 relaxation of a slab, 5 runs (52 to 115 atoms): 30 to 638 s each on 16 vCPUs (AMD EPYC, Intel Xeon).", "r²SCAN+rVV10 levels of a slab (115 atoms): 70 s on 16 vCPUs (AMD EPYC)."]}